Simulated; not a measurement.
{"formula": "Sc3MnPd12", "space_group": "P4/mmm", "property": "Bader charges", "method": {"name": "r²SCAN, with Bader's analysis of the density", "program": "our DFT code", "known_error": "In our tests on over 100 crystals, our DFT code's and VASP's mean charges of an element differed by 0.01 e in the median, and by about 0.3 e at most, in perchlorates, where our DFT code's match a calculation with all the electrons."}, "notes": ["Sites are numbered by element in the order of the structure's list, and are given only where an element's atoms differ by 0.05 e or more.", "A Bader charge is not an oxidation state: in a salt it's usually smaller, and in an alloy it also counts how the atoms share the space.", "Our own script averages the atoms' charges, and gives any maximum of the density on a bond between two like atoms of a non-metal or metalloid to those atoms.", "Electrons between the atoms, as in an electride, count as an atom's unless the density has a maximum there.", "The remaining notes are on the crystal's structure and ground state.", "r²SCAN can give a metal moments that are too large, or that the real one lacks, and can choose the wrong order."], "caution": "The crystal's structure or ground state is in some doubt; see the notes after the results.", "structure": {"cell": {"a": 3.958, "c": 15.817}, "sites": [["Sc", "1a", 0, 0, 0], ["Sc", "2g", 0, 0, 0.2525], ["Mn", "1b", 0, 0, 0.5], ["Pd", "1c", 0.5, 0.5, 0], ["Pd", "1d", 0.5, 0.5, 0.5], ["Pd", "2h", 0.5, 0.5, 0.252], ["Pd", "4i", 0, 0.5, 0.1261], ["Pd", "4i", 0, 0.5, 0.3781]], "relaxed_in": "r²SCAN", "starting_structure": "a calculated one from the Alexandria database"}, "values": {"mean_charges_e": {"Sc": 1.66, "Mn": 0.96, "Pd": -0.5}, "charges_of_unlike_sites_e": {"Pd1": -0.56, "Pd2": -0.33, "Pd3": -0.54, "Pd4": -0.55, "Pd5": -0.45}, "mean_basin_volumes_Å3": {"Sc": 9.8, "Mn": 11.1, "Pd": 17.3}}, "ground_state": {"method": "r²SCAN", "program": "our DFT code", "energy_above_hull_meV_per_atom": 6, "magnetic_order": "ferromagnetic", "kind_of_order_is_decided_in_this_method": false}, "notes_on_the_results": {"notes": ["The remaining notes are on the crystal's structure and ground state.", "The magnetic order is undecided, since the lowest states are too close to rank with confidence."]}, "run_times": {"this_property": ["Our DFT code, r²SCAN single point with Bader charges (16 atoms, 1,152 k-points, spin-polarised): 5.7 min on 16 vCPUs (Intel Xeon)."]}}